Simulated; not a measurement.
{"formula": "LaNi2Si2N", "space_group": "I4/mmm", "property": "band gap", "method": {"name": "HSE06, without phonons or spin–orbit coupling", "program": "dft", "known_error": "In our tests HSE06 closed several narrow gaps, of up to 0.3 eV, and an optical one of 0.75 eV. A zero can also be false where the real crystal has a lower symmetry."}, "notes": ["The calculation keeps the crystal's symmetry, so it could miss a gap that needs orbitals or charges to order, or atoms to pair."], "values": {"band_gap_eV": 0.0}, "structure": {"cell": {"a": 3.833, "c": 11.746}, "sites": [["La", "2a", 0, 0, 0], ["Ni", "4d", 0, 0.5, 0.25], ["Si", "4e", 0, 0, 0.3517], ["N", "2b", 0, 0, 0.5]], "relaxed_in": "r²SCAN", "starting_structure": "a calculated one, made by putting other elements into a structure from the Materials Project or the Crystallography Open Database and relaxing it with the learned potential PET-OMat"}, "ground_state": {"method": "r²SCAN", "program": "dft", "energy_above_hull_meV_per_atom": 25, "band_gap_eV": 0.0, "magnetic_order": "none"}, "run_times": {"this_property": ["HSE06 single point with band energies (6 atoms, 243 k-points, bands at 6 k-points): 75 s on 16 vCPUs (AMD EPYC).", "HSE06 single point (6 atoms, 243 k-points): 25 s on 16 vCPUs (AMD EPYC).", "Together these used 27 vCPU-minutes."]}}